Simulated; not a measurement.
{"formula": "Mn2FeReO6", "space_group": "P2_1/c", "property": "band gap and magnetic moments under pressure", "method": {"name": "r²SCAN+U (U = 1.7 eV on Mn and 2.5 eV on Fe), from cells of slightly less and more volume with the shape and atoms relaxed, at 0 K", "program": "dft", "known_error": "In our tests of r²SCAN on nine mostly stiff crystals without moments, the gap's dE/d ln V was on average 1.0 eV from the measured one and its dE/dP 7 meV per GPa, though a soft crystal's error per GPa can be many times that, and those tests say nothing of a magnet's slopes."}, "notes": ["The slopes leave out spin–orbit coupling, which can change them.", "The remaining notes are on the crystal's structure and ground state.", "The magnetic orders were compared without spin–orbit coupling, which is strong on Re, and can change which is lowest.", "r²SCAN+U can choose the wrong magnetic order, or give one to a crystal that really has none."], "caution": "Some of these results are doubtful; see the notes after them.", "values": {"gap_slope_with_pressure_meV_per_GPa": -6.4, "gap_slope_with_log_volume_eV": 0.95, "least_direct_gap_slope_with_log_volume_eV": 0.51, "log_moment_slope_with_log_volume": 0.03, "hydrostatic_bulk_modulus_GPa": 148}, "structure": {"cell": {"a": 5.214, "b": 5.349, "c": 9.351, "beta": 124.26}, "sites": [["Mn", "4e", 0.2373, 0.0487, 0.7462], ["Fe", "2a", 0, 0, 0], ["Re", "2d", 0.5, 0, 0.5], ["O", "4e", 0.1315, 0.1819, 0.4417], ["O", "4e", 0.2546, 0.7023, 0.4246], ["O", "4e", 0.3936, 0.0712, 0.2705]], "relaxed_in": "r²SCAN+U (U = 1.7 eV on Mn and 2.5 eV on Fe)", "starting_structure": "a calculated one from the Materials Project"}, "ground_state": {"method": "r²SCAN+U", "program": "dft", "energy_above_hull_meV_per_atom": 58, "band_gap_eV": 0.12, "band_gap_with_spin_orbit_eV": 0.1, "magnetic_order": "antiferromagnetic"}, "notes_on_the_results": {"notes": ["With 1% less and more volume (steps of 0.01 in ln V), and the shape and atoms relaxed, in the same magnetic order, the pressure changes by +1.53 and −1.42 GPa, which is a bulk modulus of 148 GPa. Each 1% of volume changes a by 0.31%, b by 0.15% and c by 0.47%, and the angles too.", "The r²SCAN+U gap changes by −10 meV when squeezed and by +9 meV when stretched, so dE/d ln V is 0.95 eV and dE/dP is −6.4 meV per GPa.", "The least direct gap changes by −6 meV when squeezed and by +5 meV when stretched, so its dE/d ln V is 0.51 eV and its dE/dP is −3.5 meV per GPa.", "The integral of the spin density's size, which is 1.43 μB per atom, changes by −0.03% when squeezed and by +0.03% when stretched, so d ln m/d ln V is 0.03.", "A slope of under 1 eV in the volume is within the method's error, so even its sign is unsure.", "The remaining notes are on the crystal's structure and ground state.", "The crystal has moments on Re, which has no U, and in our tests on such compounds so narrow a gap in r²SCAN+U was typically a seventh of HSE06's."]}, "run_times": {"this_property": ["r²SCAN+U relaxation in a fixed cell, 9 runs (20 atoms, 200 k-points, spin-polarised): from 45 s (1 step) to 2.7 min (7 steps) on 16 vCPUs (AMD EPYC), summing to 15 min.", "r²SCAN+U single point with band energies, 3 runs (20 atoms, 200 k-points, spin-polarised): from 48 s (bands at 297 k-points) to 67 s (bands at 298 k-points) on 16 vCPUs (AMD EPYC), summing to 2.8 min.", "Together these used 4.7 vCPU-hours."]}}